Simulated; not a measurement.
{"step": "CH3NC* → CH2NC* + H*", "face": "CoAl(110)", "about": "Part of a network of reactions for the thermal atomic layer deposition of CoAl on itself. The slab was cut from the crystal at rev-vdW-DF2's lattice (a = 2.839 Å), and is 6.2 Å thick, with its lowest 50% of atoms held and Al and Co outermost. It's the face that NiAl and RhAl have lowest in rev-vdW-DF2, and its surface energy is 5% above that of CoAl's own lowest, (210), at the middle of the film's range of chemical potentials. In rev-vdW-DF2's tests of this slab with Cl, CO and an adatom, a finer k-mesh than the energies' moved an energy of adsorption by up to 0.02 eV (0.8%), a wider cell (where the site was the same) by 0.006 eV (0.3%), and more held layers by 0.04 eV (1.9%), where the percentages are of those energies' mean size. The clean slab has no moment in rev-vdW-DF2, but r²SCAN+rVV10 has a magnetic state that is 41 meV an atom lower, which isn't used.", "method": "Plane-wave PAW DFT in our DFT code. rev-vdW-DF2 made the structures and vibrations, from starts that learned potentials proposed, and r²SCAN+rVV10, optB88-vdW and RPBE are single points on those structures. optB88-vdW is close kin to rev-vdW-DF2, so their agreement shows little, and RPBE has no dispersion, so it binds large fragments too weakly. A star marks what is adsorbed. Each fragment is alone in its cell on a clean face, where a film that grows is crowded and rough. Energies are electronic, with no zero-point energy unless they say so. The slab is Al32Co32, with its lowest 32 atoms held, in a cell of 0.91 nm² by 25 Å, with a dipole correction. Its k-mesh is 2×2 shifted for structures and 3×3 shifted for energies, which are extrapolated from a Gaussian smearing of 0.2 eV. Each energy had a search for lower electronic states. rev-vdW-DF2's also tested for a magnet, and the other methods have spin only where it found one. Wavenumbers are with the slab held still, so by the reduced mass the stretch of a bond to one of its atoms is too low, by up to about half where that atom is much the lighter. Reactants and products are each at their lowest found, and apart, from runs that aren't among those timed here. Atoms count as bonded within 1.22 times the sum of their covalent radii plus 0.1 Å, and hollows of different stacking aren't told apart.", "search": "The learned potential PET-MAD began 18 scans and 40 guesses with the bonds half made, and refined the lowest, which it also tried at 24 other places. Another learned potential climbed from 32 copies of the lowest tops. DFT tried 4 of the lowest paths, and a lower one may exist. Moves between sites and conformers are taken to be faster than the step. One calculator jumped between all these structures, which is the likely cause of any warning on its trajectory's energy.", "known_errors": ["Against 15 barriers of small molecules on Ru, Rh, Ir and NiAl, derived from measurements (three are those of functionals that match molecular beams, one of them RPBE), the mean absolute error was 0.41 eV (46% of the mean size) in rev-vdW-DF2, 0.50 (55%) in r²SCAN+rVV10, 0.35 (39%) in optB88-vdW and 0.16 (18%) in RPBE. On average rev-vdW-DF2 put the 7 from the gas 0.56 eV (77%) too low, the 5 splittings on the surface 0.29 eV (31%) too low and the 3 recombinations 0.28 eV (22%) too high. In rev-vdW-DF2, 29 differences between them of over 0.2 eV (0.87 on average) were 58% off, and 86% had the right sign. So rev-vdW-DF2 missed our pass mark (0.2 eV and 25%, with differences under 50% off and 85% right in sign). RPBE met it. Trends between faces are barely tested. No measured case had a halogen, a precursor or a large ligand, or was on Mo or a silicide.", "A random 162 steps were searched again on PET-MAD alone, about three times as hard and from another seed. In rev-vdW-DF2 its top was over 0.1 eV lower (about 14% of a typical barrier) in 24, and that much higher in 11. Only 10 of the lower ones were converged saddles that lead to the products, and those were at most 0.5 eV lower.", "As a test of the program alone, VASP made r²SCAN+rVV10 single points on the same structures for 1099 steps of smaller fragments without spin. Its barriers differed from our DFT code's by a mean 0.004 eV (0.6% of their mean size), and by at most 0.03."], "outcome": "The top is a saddle that was converged on DFT's forces, with a negative curvature along its mode. DFT relaxations from its two sides gave the structures before and after it. Those could stop at 0.05 eV/Å, so either may be a shelf and no true minimum.", "top_above_the_reactants_eV": {"rev-vdW-DF2": 1.14, "r²SCAN+rVV10": 1.17, "optB88-vdW": 1.2, "RPBE": 1.34, "range": "0.20 eV, 16% of their mean size (0.06 eV without RPBE)"}, "reaction_energy_eV": {"rev-vdW-DF2": 0.14, "r²SCAN+rVV10": 0.21, "optB88-vdW": 0.17, "RPBE": 0.1, "range": "0.11 eV, 71% of their mean size (0.07 eV without RPBE)", "signs": "agree"}, "rates": {"about": "By transition-state theory, at kT/h over the highest in free energy of the top and the two sides, with no tunnelling, diffusion or count of equivalent paths. Where two fragments meet, a constant is per site, and is to be multiplied by both coverages. The adsorbate's atoms vibrate harmonically on a rigid slab, with imaginary modes and those under 50 cm⁻¹ raised to that, which understates the entropy of what is loosely bound.", "°C": [200, 300, 400], "forward": {"rev-vdW-DF2_zero_point_change_to_the_top_eV": -0.2, "rev-vdW-DF2_prefactor_over_the_top_at_300_°C_per_s": "5.1e+11", "log10_rate_constant_per_s": {"rev-vdW-DF2": [1.6, 3.4, 4.7], "r²SCAN+rVV10": [1.3, 3.1, 4.5], "optB88-vdW": [1.0, 2.9, 4.2], "RPBE": [-0.5, 1.6, 3.2], "range": [2.1, 1.8, 1.5], "range_without_RPBE": [0.6, 0.5, 0.5]}}, "backward": {"rev-vdW-DF2_zero_point_change_to_the_top_eV": -0.03, "rev-vdW-DF2_prefactor_over_the_top_at_300_°C_per_s": "7.8e+11", "log10_rate_constant_per_s": {"rev-vdW-DF2": [1.5, 3.4, 4.6], "r²SCAN+rVV10": [2.0, 3.7, 5.0], "optB88-vdW": [1.2, 3.1, 4.4], "RPBE": [-1.0, 1.2, 2.8], "range": [3.0, 2.5, 2.2], "range_without_RPBE": [0.8, 0.6, 0.6]}}}, "in_rev-vdW-DF2": {"apart": {"CH3NC*": "C to 2 Al and 2 Co; N to 1 Co", "CH2NC*": "C to 2 Al and 2 Co", "H*": "H to 2 Co"}, "along_the_path": {"before": {"eV_against_the_top_on_the_structures_mesh": -1.15, "parting_C3–H4_Å": 1.1, "bonded": "C to 2 Al and 2 Co; N to 1 Co"}, "top": {"eV_against_the_top_on_the_structures_mesh": 0.0, "parting_C3–H4_Å": 1.7, "bonded": "C to 1 Al and 2 Co; N to 1 Co; H to 1 Co"}, "after": {"eV_against_the_top_on_the_structures_mesh": -0.53, "parting_C3–H4_Å": 3.9, "bonded": "C to 1 Al and 2 Co; N to 1 Co; H to 1 Co"}}, "at_the_top": {"bonds_to_the_slab_Å": {"C1–Co(s)": [1.77, 1.98], "C1–Al(s)": [2.28], "N2–Co(s)": [2.02], "H4–Co(s)": [1.72]}, "own_bonds_Å": {"C1–N2": 1.3, "N2–C3": 1.35, "C3–H5": 1.09, "C3–H6": 1.09}, "bader_charge_e": -1.08, "bader_charges_e": {"C1": -0.12, "N2": -1.3, "C3": 0.42, "H4": -0.23, "H5": 0.07, "H6": 0.07}, "work_function_eV": {"clean": 5.0, "with_it": 4.47}, "d_band_centre_of_the_bonded_atoms_when_clean_eV": -0.72, "largest_move_of_a_slab_atom_Å": 0.24, "wavenumbers_cm-1": "781i 130 181 257 324 383 415 478 531 802 857 1009 1117 1120 1430 1489 3008 3119", "structure_Å": "C1 0.00 0.00 1.16; N2 -0.92 -0.67 1.79; C3 -2.01 -0.29 2.51; H4 -3.01 0.29 1.27; H5 -1.94 0.62 3.11; H6 -2.65 -1.10 2.87; Al(s) -1.51 1.03 -0.19; Co(s) 0.95 0.82 -0.09; Co(s) -0.63 -1.43 -0.06; Co(s) -3.87 0.84 -0.11"}}, "run_times": ["a search for a fragment's poses with the learned potential PET-MAD (70 atoms): 510 s on 16 vCPUs (AMD EPYC).", "a search for a step's saddles with the learned potential PET-MAD (70 atoms): 764 s on 16 vCPUs (AMD EPYC).", "rev-vdW-DF2 search for a saddle and its ends in our DFT code, with the learned potential PET-MAD choosing the steps, 2 runs (70 atoms): 433 to 744 s each on 16 vCPUs (AMD EPYC).", "rev-vdW-DF2 relaxation of a slab in our DFT code (64 atoms): 17 s on 16 vCPUs (AMD EPYC).", "rev-vdW-DF2 single point on a slab in our DFT code, with a search for lower electronic states, 3 runs (64 to 70 atoms): 11 to 426 s each on 16 vCPUs (AMD EPYC, Intel Xeon).", "r²SCAN+rVV10 single point on a slab in our DFT code, with a search for lower electronic states, 2 runs (64 to 70 atoms): 66 to 150 s each on 16 vCPUs (AMD EPYC).", "optB88-vdW single point on a slab in our DFT code, with a search for lower electronic states, 2 runs (64 to 70 atoms): 23 to 48 s each on 16 vCPUs (AMD EPYC).", "RPBE single point on a slab in our DFT code, with a search for lower electronic states, 2 runs (64 to 70 atoms): 18 to 39 s each on 16 vCPUs (AMD EPYC).", "searches for saddles and their ends with a learned potential, and not DFT (70 atoms): 29 s on one shared H100.", "rev-vdW-DF2 force constants of an adsorbate by finite differences in our DFT code (70 atoms): 599 s on 16 vCPUs (AMD EPYC)."]}